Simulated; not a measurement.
{"material": "amorphous SiO₂/largely crystalline HfO₂ with an oxide layer of 50% Ac and 50% Sn", "family": "dipole layers between amorphous silica and largely crystalline hafnia", "design": {"dopant": "Ac", "codopant": "Sn", "share": 50}, "added_cations_1e14_per_cm2": {"Ac": 3.63, "Sn": 3.63}, "method": "Learned potentials made this structure. NEP89 quenched the two films, and PET-MAD relaxed them, and then, with every mass set to 25 u, melted the middle of the stack at 5000 K, held it at 3200 K for 4.5 ps, cooled it to 1400 K in 9 ps and then to 100 K, and relaxed it. r²SCAN at 500 eV (PAW, Γ point, dipole correction) then relaxed it for up to 12 steps, towards 0.12 eV/Å. Atoms tagged 0 stayed where the potentials put them, and those tagged 2 moved as one body. The undoped stacks' and crystalline oxides' values were calculated beforehand in the DFT code, with the same PAW files. A threshold shift is the vacuum step of a blank, which is the same stack with a layer of HfO₂, less this stack's.", "check_against_measurements": "This method missed its check: for six elements, differences between mean shifts were 0.32 V off, where 0.25 was allowed and predicting no change gives 0.44. That supports a large change's direction, and not its size. The other quantities are unchecked. No measured shift was compared for Ac. No measured shift was compared for Sn.", "limits": "There is no silicon channel, gate metal or fixed charge, and the layer was put at the interface by hand. The potentials have no explicit long-range electrostatics. PET-MAD's energies favour large dipoles more than r²SCAN's do, so it probably exaggerates differences between layers. The slab's free faces can set its gap. The melt's height is fixed by an assumed volume for each oxide, which the added thickness mostly repeats.", "note": "This is one small glass. Its step scatters from glass to glass by 0.6 to 1.2 V, depending on the layer, so only the mean of many is a prediction. A state's shares are as the DFT code divides it among the atoms, and another division would give other shares.", "zero_of_the_shifts": "The blank only adds HfO₂ to HfO₂, which should shift nothing, yet its vacuum step lies 0.26 ± 0.05 V from that of the stack with no layer, for an unknown cause. So the zero of these shifts is unsure by about that much, and those from the blank were mostly more negative than the measured ones.", "threshold_shift_of_all_cells_V": {"mean": -0.503, "standard_error": 0.077, "cells": 111, "mean_from_the_stack_with_no_layer": -0.244}, "r2SCAN": {"vacuum_step_hafnia_less_silica_eV": -0.871, "slab_gap_eV": 1.248, "highest_filled_state_shares": {"O": 0.95, "Si": 0.0, "Hf": 0.03, "Sn": 0.0, "Ac": 0.02}, "lowest_empty_state_shares": {"O": 0.55, "Si": 0.05, "Hf": 0.0, "Sn": 0.39, "Ac": 0.01}, "threshold_shift_V": -0.406, "largest_force_left_eV_per_angstrom": 0.687, "dopants": {"Ac": {"effective_coordination_number": 5.7, "oxygen_bond_angstrom": 2.511, "share_of_its_oxygens_on_Si": 0.56, "share_of_its_oxygens_on_Hf": 0.56}, "Sn": {"effective_coordination_number": 4.31, "oxygen_bond_angstrom": 1.99, "share_of_its_oxygens_on_Si": 0.59, "share_of_its_oxygens_on_Hf": 0.41}}, "Si_O_Si_bridges": 38, "oxygens_on_one_Si": 21, "O_O_bonds": 0}, "structure_from_the_learned_potentials": {"cell_angstrom": [10.5, 10.5, 30.0], "elements": "O O O O O O Si O Si Si Si O O O O O Si Si Si O O O O O O Si Si Si O O O Si O O O O Si O O O O Si O O O O Si Si O O Si Si O O Si O O O O O Si Si Si Si O O O Si O O O Si O O Hf O O Hf Hf Hf O O O Hf O O O O Hf O O O Hf O O Hf O O O O Hf O Hf O O Hf O O O O O O Hf Hf Hf O Hf Hf O O O Hf Hf O Hf O O O Hf O Hf O O O O O O O O Hf Hf O O Hf O O O O Sn Ac O Sn O Ac O Sn O Sn O O O Ac Ac O O O", "tags": "0100011001001011101011011001110111101000011011110111000011000001101010102222111211211221221221212221112212222111221111111222111212112121212222111111111111111111111111", "positions_angstrom": [[2.609, 7.785, 8.473], [6.064, 6.058, 11.679], [5.663, 5.964, 8.69], [4.306, 8.141, 6.525], [8.296, 1.01, 6.361], [7.633, 8.049, 12.448], [9.929, 10.446, 12.713], [8.242, 5.737, 7.685], [5.286, 4.387, 8.624], [9.608, 4.396, 11.866], [10.488, 8.053, 6.639], [6.395, 3.799, 7.614], [4.065, 1.704, 14.478], [2.153, 3.563, 5.905], [5.221, 3.982, 10.189], [1.332, 9.846, 9.483], [2.131, 4.625, 11.871], [8.825, 5.439, 6.198], [1.289, 8.223, 9.306], [3.838, 4.085, 7.962], [9.92, 0.463, 18.092], [1.575, 7.049, 13.412], [0.274, 1.742, 6.195], [5.286, 3.738, 12.752], [2.482, 9.401, 12.292], [6.728, 1.001, 6.692], [0.624, 3.317, 6.439], [1.538, 8.747, 16.728], [7.789, 6.939, 9.946], [10.452, 8.911, 12.871], [6.477, 1.127, 8.32], [5.682, 0.278, 9.507], [0.327, 1.052, 13.524], [4.581, 1.066, 10.364], [3.523, 5.487, 11.758], [6.797, 8.0, 7.709], [0.692, 3.441, 9.581], [1.538, 8.068, 6.121], [9.853, 0.628, 8.389], [2.889, 5.972, 6.45], [6.051, 10.086, 6.268], [1.408, 8.22, 12.361], [1.037, 1.88, 9.934], [4.785, 4.361, 5.545], [1.85, 10.262, 16.249], [2.569, 3.435, 12.9], [10.252, 3.977, 16.799], [0.218, 0.482, 9.731], [9.567, 6.902, 5.901], [9.807, 3.904, 10.318], [4.707, 1.299, 15.939], [7.522, 6.744, 11.536], [9.976, 4.324, 5.869], [4.895, 9.647, 8.589], [7.15, 6.618, 8.502], [6.222, 2.207, 5.708], [8.68, 5.711, 12.08], [1.166, 7.62, 10.8], [7.487, 4.775, 5.436], [0.604, 3.731, 7.993], [3.409, 4.463, 6.428], [5.507, 8.925, 7.271], [6.265, 3.812, 5.994], [5.038, 4.833, 11.58], [1.921, 4.195, 10.306], [0.049, 7.833, 8.291], [9.905, 0.241, 11.097], [2.859, 7.511, 6.889], [9.037, 3.238, 12.817], [9.984, 9.557, 6.29], [9.569, 4.192, 15.311], [9.77, 0.587, 6.782], [8.904, 3.597, 22.55], [1.911, 8.848, 22.557], [7.154, 10.262, 23.036], [3.654, 1.202, 24.564], [0.421, 4.588, 20.858], [3.781, 3.648, 17.521], [1.662, 2.759, 20.613], [5.406, 2.349, 24.138], [1.596, 8.681, 18.37], [8.125, 1.889, 15.89], [3.66, 8.893, 24.515], [7.223, 2.685, 17.641], [2.001, 0.784, 19.373], [1.907, 6.126, 22.748], [7.157, 6.452, 24.56], [8.553, 8.673, 18.72], [7.156, 5.011, 23.034], [1.907, 3.598, 22.553], [6.753, 7.36, 20.142], [5.409, 3.595, 22.551], [3.655, 10.261, 23.039], [7.108, 4.738, 21.007], [8.906, 8.846, 22.554], [8.79, 0.717, 19.803], [0.157, 6.452, 24.562], [5.404, 0.874, 22.75], [7.156, 1.203, 24.56], [8.956, 6.036, 19.532], [9.462, 2.283, 14.502], [0.588, 4.914, 12.368], [8.905, 2.349, 24.135], [3.657, 3.644, 24.509], [3.801, 4.914, 20.862], [1.908, 7.597, 24.14], [1.906, 0.876, 22.749], [0.155, 1.204, 24.562], [3.658, 6.45, 24.56], [3.588, 10.088, 20.974], [5.205, 2.621, 18.843], [2.154, 3.4, 18.761], [0.156, 10.263, 23.038], [3.656, 5.011, 23.034], [8.804, 8.008, 20.504], [9.178, 3.627, 18.001], [5.352, 3.804, 20.513], [5.111, 8.476, 20.419], [7.694, 2.516, 19.873], [0.075, 8.39, 16.175], [3.817, 5.577, 17.934], [5.407, 7.598, 24.136], [1.906, 2.349, 24.138], [0.155, 8.894, 24.513], [4.09, 0.908, 19.346], [3.308, 7.674, 20.208], [3.738, 2.264, 20.837], [8.906, 0.873, 22.747], [1.701, 9.168, 20.347], [5.404, 8.846, 22.551], [8.953, 4.061, 20.238], [7.499, 10.024, 20.922], [5.407, 6.123, 22.745], [10.235, 2.23, 20.338], [7.154, 8.895, 24.51], [5.444, 2.793, 16.311], [7.156, 3.646, 24.512], [0.353, 7.625, 20.568], [0.153, 3.645, 24.509], [0.156, 5.013, 23.035], [8.907, 7.598, 24.139], [8.907, 6.125, 22.748], [10.455, 10.13, 20.908], [7.43, 6.515, 18.14], [8.266, 6.899, 16.422], [4.821, 5.638, 14.892], [0.468, 2.527, 16.329], [5.834, 7.625, 17.356], [4.082, 3.841, 14.316], [1.647, 6.074, 19.208], [2.644, 7.678, 16.191], [6.618, 9.846, 12.511], [3.563, 1.41, 17.247], [10.132, 6.606, 14.783], [2.869, 3.883, 15.846], [4.363, 6.77, 16.416], [6.654, 4.666, 18.189], [1.186, 1.086, 17.523], [6.795, 10.131, 10.497], [7.387, 0.791, 18.232], [5.185, 9.83, 19.027], [3.188, 1.053, 12.175], [7.854, 9.65, 16.613], [0.585, 5.302, 17.081], [5.63, 0.035, 15.977], [8.475, 0.205, 13.418]]}, "structure_after_r2SCAN": {"cell_angstrom": [10.5, 10.5, 30.0], "elements": "O O O O O O Si O Si Si Si O O O O O Si Si Si O O O O O O Si Si Si O O O Si O O O O Si O O O O Si O O O O Si Si O O Si Si O O Si O O O O O Si Si Si Si O O O Si O O O Si O O Hf O O Hf Hf Hf O O O Hf O O O O Hf O O O Hf O O Hf O O O O Hf O Hf O O Hf O O O O O O Hf Hf Hf O Hf Hf O O O Hf Hf O Hf O O O Hf O Hf O O O O O O O O Hf Hf O O Hf O O O O Sn Ac O Sn O Ac O Sn O Sn O O O Ac Ac O O O", "tags": "0100011001001011101011011001110111101000011011110111000011000001101010102222111211211221221221212221112212222111221111111222111212112121212222111111111111111111111111", "positions_angstrom": [[2.609, 7.785, 8.473], [6.026, 5.932, 11.595], [5.663, 5.964, 8.69], [4.306, 8.141, 6.525], [8.296, 1.01, 6.361], [7.45, 7.905, 12.494], [10.103, 10.035, 12.524], [8.242, 5.737, 7.685], [5.286, 4.387, 8.624], [9.398, 4.133, 11.79], [10.488, 8.053, 6.639], [6.395, 3.799, 7.614], [4.267, 1.314, 13.854], [2.153, 3.563, 5.905], [5.394, 3.825, 10.095], [1.426, 9.886, 9.452], [2.023, 4.768, 11.926], [8.825, 5.439, 6.198], [1.298, 8.253, 9.234], [3.838, 4.085, 7.962], [10.214, 0.188, 17.571], [1.713, 6.368, 12.777], [0.274, 1.742, 6.195], [5.451, 3.486, 12.535], [2.675, 9.022, 12.234], [6.728, 1.001, 6.692], [0.624, 3.317, 6.439], [1.786, 8.46, 16.273], [7.786, 6.953, 9.962], [10.64, 8.52, 12.758], [6.477, 1.127, 8.32], [5.536, 0.372, 9.476], [0.493, 0.706, 13.198], [4.354, 1.176, 10.14], [3.611, 5.252, 11.567], [6.797, 8.0, 7.709], [0.578, 3.493, 9.591], [1.538, 8.068, 6.121], [9.853, 0.628, 8.389], [2.889, 5.972, 6.45], [6.051, 10.086, 6.268], [1.59, 7.867, 12.135], [0.92, 1.904, 10.031], [4.785, 4.361, 5.545], [1.996, 10.021, 15.857], [2.5, 3.4, 12.775], [10.38, 3.606, 16.381], [0.232, 0.457, 9.688], [9.567, 6.902, 5.901], [9.592, 3.828, 10.198], [5.096, 0.835, 15.179], [7.457, 6.604, 11.511], [9.976, 4.324, 5.869], [4.895, 9.647, 8.589], [7.15, 6.618, 8.502], [6.222, 2.207, 5.708], [8.57, 5.534, 12.08], [1.149, 7.507, 10.621], [7.487, 4.775, 5.436], [0.604, 3.731, 7.993], [3.409, 4.463, 6.428], [5.507, 8.925, 7.271], [6.265, 3.812, 5.994], [5.089, 4.635, 11.468], [1.672, 4.393, 10.34], [0.049, 7.833, 8.291], [9.901, -0.135, 10.942], [2.859, 7.511, 6.889], [8.814, 2.867, 12.573], [9.984, 9.557, 6.29], [9.463, 3.837, 15.041], [9.77, 0.587, 6.782], [9.303, 3.029, 22.028], [2.31, 8.28, 22.035], [7.554, 9.694, 22.514], [4.054, 0.634, 24.042], [0.822, 3.99, 20.335], [4.336, 3.107, 17.091], [2.087, 2.134, 20.136], [5.805, 1.781, 23.616], [1.943, 8.14, 17.864], [8.408, 1.306, 15.511], [4.059, 8.325, 23.994], [7.532, 2.027, 17.252], [2.375, 0.149, 18.843], [2.307, 5.558, 22.226], [7.556, 5.885, 24.038], [9.211, 8.514, 18.48], [7.555, 4.444, 22.512], [2.306, 3.03, 22.031], [7.151, 6.865, 19.556], [5.808, 3.027, 22.03], [4.055, 9.693, 22.517], [7.479, 4.186, 20.468], [9.305, 8.278, 22.032], [9.169, 0.089, 19.371], [0.557, 5.884, 24.04], [5.804, 0.307, 22.228], [7.556, 0.635, 24.038], [9.265, 5.503, 19.046], [9.593, 1.964, 14.173], [0.339, 4.475, 12.448], [9.304, 1.782, 23.613], [4.057, 3.076, 23.988], [4.19, 4.269, 20.262], [2.308, 7.029, 23.618], [2.306, 0.308, 22.227], [0.555, 0.636, 24.04], [4.057, 5.883, 24.038], [4.012, 9.507, 20.438], [5.593, 1.893, 18.343], [2.52, 2.585, 18.12], [0.556, 9.695, 22.516], [4.056, 4.444, 22.512], [9.239, 7.428, 20.049], [9.364, 3.218, 17.606], [5.755, 3.142, 19.999], [5.455, 7.926, 19.908], [8.052, 1.942, 19.404], [0.301, 8.092, 15.752], [3.95, 5.016, 17.348], [5.806, 7.03, 23.614], [2.306, 1.781, 23.616], [0.555, 8.326, 23.991], [4.456, 0.237, 18.732], [3.67, 7.116, 19.672], [4.11, 1.634, 20.271], [9.305, 0.305, 22.226], [2.093, 8.637, 19.832], [5.804, 8.278, 22.029], [9.338, 3.477, 19.805], [7.802, 9.487, 20.461], [5.806, 5.556, 22.223], [10.636, 1.664, 19.824], [7.553, 8.327, 23.988], [5.892, 2.22, 15.702], [7.556, 3.078, 23.99], [0.742, 7.085, 20.098], [0.553, 3.077, 23.987], [0.555, 4.445, 22.513], [9.306, 7.03, 23.617], [9.306, 5.557, 22.226], [10.876, 9.618, 20.424], [7.531, 5.805, 17.818], [8.506, 6.472, 16.242], [4.812, 5.285, 14.517], [0.611, 2.227, 15.827], [6.017, 6.99, 17.012], [4.131, 3.486, 13.952], [1.982, 5.506, 18.762], [2.897, 7.499, 15.508], [6.843, 9.797, 12.617], [4.291, 0.547, 16.581], [10.222, 6.157, 14.54], [3.179, 3.047, 15.577], [4.456, 6.414, 16.043], [6.563, 4.016, 17.766], [1.464, 0.908, 17.134], [6.477, 10.268, 10.765], [7.646, 0.167, 17.775], [5.548, 9.176, 18.444], [2.888, 0.873, 11.902], [8.496, 9.084, 16.277], [0.78, 4.898, 16.572], [6.073, -0.422, 14.537], [8.673, -0.191, 13.276]]}, "run_times": ["melt and quench of 2 cells with the learned potential PET-MAD, 64 runs (166 atoms): 2,729 to 7,114 s each on 4 vCPUs (AMD EPYC, Intel Xeon).", "r²SCAN relaxation, 127 runs (166 atoms): 375 to 3,554 s each on 16 vCPUs (AMD EPYC, Intel Xeon).", "HSE06 single point, 3 runs (166 atoms): 745 to 1,917 s each on 16 vCPUs (AMD EPYC, Intel Xeon)."]}